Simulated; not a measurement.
{"property": "capture of carriers at a defect's level", "host": "4H-SiC", "formula": "SiC", "space_group": "P6_3mc", "defect": "Ga on a site of Si next to S on a site of C", "symbol": "Ga_Si–S_C", "level": "(+1/0)", "lies_on": "the hexagonal site of C and the hexagonal site of Si", "series": ["Capture at the levels of Ga_Si–S_C in 4H-SiC", "Capture at the (+1/0) level of Ga_Si in 4H-SiC, alone and with a neighbouring defect", "Capture at the (+1/0) level of S_C in 4H-SiC, alone and with a neighbouring defect"], "method": "Every value is calculated by DFT, and not measured, in our plane-wave PAW DFT code. Each is under its method's name: the screened hybrid HSE06; DD-r²SCAN, which is r²SCAN with a share of 1/ε∞ = 0.151 of unscreened exact exchange; the middle-range hybrid HISS; or plain r²SCAN, whose gap is too narrow. The cell has 160 sites, on r²SCAN's lattice, with a shifted 2×2×2 k-mesh and smooth cutoffs centred on 390 eV (HSE06, DD-r²SCAN, HISS and r²SCAN). Each charge's start came from a search of many sites, shapes and spins in r²SCAN and HSE06, on an earlier build. HSE06 relaxed those starts. To find two states that a downhill path joins, one charge's structure is then given the other charge and relaxed. Each method relaxed both states at those spins, and followed each along the line through the minima, with closed shells kept unpolarised. Lower electronic states were searched for at both minima's structures, and not at the other points. The points take a looser SCF tolerance than the default, which moved a test's energy by under 0.2 meV. Where the carrier leaves its orbital on the defect, the difference of the two curves is extended as a straight line. Levels have Kumagai and Oba's correction (Phys. Rev. B 89, 195205), and count from that method's own band edges. The ions beyond the cell are added, as a second vibration that a point charge displaces, to the relaxation energies, Huang–Rhys factors, light, barriers and cross-sections. Cross-sections follow Alkauskas, Yan and Van de Walle (Phys. Rev. B 90, 075202), on each method's anharmonic curves. All take HSE06's electron–phonon coupling with the bands within 26 meV of the edge, uncorrected for the cell's charge, and a point charge's Sommerfeld factor at HSE06's harmonic mean mass. That analysis is by our own code. There is no spin–orbit coupling, dispersion term, vibrational entropy or narrowing of the gap by vibrations.", "lab_check": {"result": "This kind missed most of the marks that were set before it was compared with measurements. Only its levels passed. The figures are HSE06's, mostly for Si, Ge and GaN, and no gate oxide or silicon nitride was checked.", "levels": "Passed in HSE06 and DD-r²SCAN, and missed in the other two. 55 of 57 were found, and missed by 0.13 eV on average (10% of the gap), and by up to 0.67. DD-r²SCAN's missed by 0.13, HISS's by 0.18 and r²SCAN's by 0.28. Differences within a host missed by 0.14 eV, which is 90% of their mean size, though those over 0.2 eV had the right sign in 93% of pairs. The only three in oxides (Ga₂O₃ and ZnO) were all about 0.4 eV too shallow (34 to 71% of their depth). HSE06's gaps of GaN and AlN are 8% too narrow, and the other hybrids' 5 to 16% too wide. Oxides' gaps may be further off.", "relaxation_energies": "Missed. 20 were too large by 0.17 eV on average (53% of the measured mean), as an offset and not a factor, and the other hybrids' were larger still. In GaN about 0.07 eV of that comes from how the measured ones are defined. Changes within a host were good to 28%, and those over 0.1 eV had the right sign in 96% of pairs. Ten phonon energies were 37% too low, largely as they leave out the ions beyond the cell.", "light": "Missed. All 16 energies were too low, by 0.45 eV on average (17%; DD-r²SCAN's missed by 12% and HISS's by 11%) and by up to 1.3 in ZnO, though changes over 0.2 eV within a host all had the right sign. Ten widths in GaN were within 11% on average, but their order was unreliable.", "cross_sections": "Missed badly. 30 of 44 got a value. The 16 that release under three times their relaxation energy were off by a median factor of 10, and by up to 10⁵. The other 14 were off by a median factor of about 6,000, and by up to 10¹⁰ or more, nearly all too low, as were all 7 at attractive centres.", "barriers": "Missed. The cross-sections' own had a value for only 11, which missed by 0.02 eV on average, or as much as their size. Of the 16 classical barriers on the curves, 8 were under 0.1 eV, and the rest were 0.12 to 2.3 eV. So a high barrier or a small cross-section here doesn't show that the real capture is slow."}, "known_error": "A random sample, of 69 levels of 25 defects, was repeated in HSE06 in a cell about twice as large, at one k-point. In gaps over 2 eV the levels moved by 0.3% of the gap on average, the relaxation energies by 1.5% of their mean and the barriers by 5% of theirs. In narrower gaps those were 1.3%, 7% and 27%, the last mostly in a few cases. Cross-sections typically moved under twofold, but at worst by over 10⁵ (in Ge). By the later, fuller set of those repeats, about one in nine distances between the minima, and one in seven Huang–Rhys factors, moved by 10% or more. Searching 26 crossings in all coordinates changed their barriers by about 20% of their mean, and lowered 5 by over 0.1 eV. In a small cell, VASP's HSE06 repeated 172 sums of the two relaxation energies to 0.3% of their mean in the wider gaps, and to 0.5% in the narrower. In one more it ended in another electronic state, and was 55% higher. A barrier that rests on an extended curve is rough. Searching 61 defects again, with three times the random moves, found a lower state at 7 of their 183 stable charges (4%).", "definitions": "Q is the mass-weighted distance along the straight line from the higher charge's minimum (x = 0) to the lower's (x = 1). A charge's relaxation energy is its energy at the other's structure above its own minimum. Its phonon energy is from the cell's curvature along Q about that minimum, and its Huang–Rhys factor counts the phonons in its relaxation. A barrier on the curves is the least classical energy at which the two states meet, with the carrier at its band's edge. Tunnelling or a crossing off the line can make a real activation energy far lower, and a repulsive centre's field adds to it. Marcus's is (released − λ)²/4λ, for the mean relaxation energy λ, where the two are within twofold. A capture is inverted if it releases more than the final charge's relaxation energy. Light's energies are vertical ones, between the level and that band's edge. They're given where they lie in the gap and both charges keep the carrier on the defect, and don't show that it glows. A width is at half height, for a Gaussian. It takes one vibration along the line for all those in the cell, and so is narrower than they would give wherever soft and stiff ones both take part. A cross-section is for direct capture by many phonons alone, into one final structure, and is the coefficient over √(3kT/m), with the density-of-states mass. It leaves out capture through excited or hydrogen-like states, other vibrations, Auger capture and light, so a real one can be far larger. The carrier is taken to be in its band, though many oxides trap holes by themselves. A host's atom between the sites, with an empty site beside it, has sometimes just swung aside by about 1 Å, with its bonds whole. A small v is a vacancy.", "notes_with_values_in_HSE06_unless_they_name_another_method": ["Some of these results are doubtful; see the notes after them."], "band_gap_eV": {"HSE06": 3.14, "DD-r²SCAN": 3.5, "HISS": 3.68, "r²SCAN": 2.61}, "level_above_valence_band_eV": {"HSE06": 2.96, "DD-r²SCAN": 3.07, "HISS": 3.39, "r²SCAN": 2.46}, "distance_between_the_minima_u½Å": {"HSE06": 1.19, "DD-r²SCAN": 1.36, "HISS": 1.37, "r²SCAN": 1.21}, "longest_move_of_an_atom_Å": {"HSE06": 0.18, "DD-r²SCAN": 0.21, "HISS": 0.21, "r²SCAN": 0.18}, "part_of_each_relaxation_energy_from_ions_beyond_the_cell_eV": 0.09, "states": [{"charge": 1, "net_spin_μB": 0, "structure_in_HSE06": "One Ga lies 0.34 Å from a 4-fold site of Si, with 3 C at 1.94 Å and 1 S at 2.28 Å. One S lies on a 4-fold site of C, with 3 Si at 2.15 to 2.16 Å and 1 Ga at 2.28 Å. Those two atoms are 2.28 Å apart.", "relaxation_energy_eV": {"HSE06": 0.54, "DD-r²SCAN": 0.71, "HISS": 0.74, "r²SCAN": 0.56}, "phonon_energy_meV": {"HSE06": 52, "DD-r²SCAN": 54, "HISS": 55, "r²SCAN": 53}, "Huang_Rhys_factor": {"HSE06": 9.3, "DD-r²SCAN": 12.0, "HISS": 13.0, "r²SCAN": 9.6}}, {"charge": 0, "net_spin_μB": 1, "structure_in_HSE06": "One Ga lies on a 4-fold site of Si, with 3 C at 1.95 Å and 1 S at 2.27 Å. One S lies on a 4-fold site of C, with 3 Si at 2.15 to 2.27 Å and 1 Ga at 2.27 Å. Those two atoms are 2.27 Å apart.", "relaxation_is_a_rough_one_from_an_extended_curve_in": "HSE06, DD-r²SCAN, HISS and r²SCAN", "relaxation_energy_eV": {"HSE06": 0.29, "DD-r²SCAN": 0.38, "HISS": 0.47, "r²SCAN": 0.33}, "phonon_energy_meV": {"HSE06": 35, "DD-r²SCAN": 44, "HISS": 44, "r²SCAN": 38}, "Huang_Rhys_factor": {"HSE06": 6.5, "DD-r²SCAN": 7.3, "HISS": 9.4, "r²SCAN": 7.2}}], "electron_capture": {"reaction": "Ga_Si–S_C(+1) + e⁻ → Ga_Si–S_C(0)", "centre": "attractive", "energy_released_eV": {"HSE06": 0.18, "DD-r²SCAN": 0.43, "HISS": 0.29, "r²SCAN": 0.14}, "barrier_rests_on_an_extended_curve_in": "HSE06, DD-r²SCAN, HISS and r²SCAN", "barrier_on_the_curves_eV": {"HSE06": 0.01, "DD-r²SCAN": 0.0, "HISS": 0.02, "r²SCAN": 0.03}, "Marcus's_barrier_eV": {"HSE06": 0.03, "DD-r²SCAN": 0.01, "HISS": 0.04, "r²SCAN": 0.05}, "absorbed_light_that_frees_the_carrier_eV": {"HSE06": 0.72, "DD-r²SCAN": 1.15, "HISS": 1.03, "r²SCAN": 0.7}, "doubts_on_the_cross_section": "A value over 1.2e-13 cm² passes what s-wave scattering allows at 300 K, so it only shows that the capture is very fast.", "direct_multiphonon_cross_section_at_300_K_cm²": {"HSE06": 4.8e-13, "DD-r²SCAN": 8.3e-13, "HISS": 3.9e-13, "r²SCAN": 2.4e-13}, "its_range_among_the_hybrids_in_decades": 0.3, "in_HSE06": {"coupling_eV_per_u½Å": 0.15, "coupling_taken_at": "Ga_Si–S_C(0)", "Sommerfeld_factor_at_300_K": 9.5, "coefficient_at_300_K_cm³_per_s": 9.4e-06, "cross_section_cm²": {"150 K": 1e-12, "450 K": 2.9e-13}, "its_activation_energy_near_300_K_eV": -0.03}}, "hole_capture": {"reaction": "Ga_Si–S_C(0) + h⁺ → Ga_Si–S_C(+1)", "centre": "neutral", "energy_released_eV": {"HSE06": 2.96, "DD-r²SCAN": 3.07, "HISS": 3.39, "r²SCAN": 2.46}, "barrier_on_the_curves_eV": {"HISS": "over 2.5"}, "Marcus's_barrier_eV": {"HSE06": "over 2.5", "DD-r²SCAN": "over 2.5", "HISS": "over 2.5", "r²SCAN": 2.29}, "emitted_light_eV": {"HSE06": 2.42, "DD-r²SCAN": 2.36, "HISS": 2.65, "r²SCAN": 1.91}, "its_width_at_0_K_eV": {"HSE06": 0.49, "DD-r²SCAN": 0.52, "HISS": 0.54, "r²SCAN": 0.49}, "doubts_on_the_cross_section": "In HSE06 the capture releases over three times its relaxation energy, where one vibration gives far too little, and other routes usually take over.", "direct_multiphonon_cross_section_at_300_K_cm²": {"HSE06": "under 1e-24", "DD-r²SCAN": "under 1e-24", "HISS": "under 1e-24", "r²SCAN": "under 1e-24"}, "in_HSE06": {"coupling_eV_per_u½Å": 0.012, "coupling_taken_at": "Ga_Si–S_C(0)", "Sommerfeld_factor_at_300_K": 1.0}}, "agreement_between_methods": {"the_level_lies": {"in the gap's upper half": "HSE06, DD-r²SCAN, HISS and r²SCAN"}, "the_lower_barrier_on_the_curves_is": {"the electron's": "HSE06, DD-r²SCAN, HISS and r²SCAN"}, "the_electron's_capture_is": {"not inverted": "HSE06, HISS and r²SCAN", "inverted": "DD-r²SCAN"}, "the_hole's_capture_is": {"inverted": "HSE06, DD-r²SCAN, HISS and r²SCAN"}, "range_of_λ_among_the_hybrids_as_percent_of_its_mean": 37}, "atoms_in_HSE06": {"orbital_that_takes_the_carrier": "By Löwdin's projections at x = 0.5 and one k-point, which can make like atoms differ, it has 15% on Si1 (mostly p), and 28% on the half of the atoms that is furthest from the defect.", "bonds_and_near_distances_that_change_most_Å_from_+1_to_0": ["Si1–S1 2.154 → 2.270", "Si6–C5 1.875 → 1.904", "Si7–C6 1.865 → 1.892", "Si8–C7 1.866 → 1.892", "C4–Si5 1.897 → 1.875", "C4–Si4 1.897 → 1.874"], "columns": "atom | place at x = 0, in Å from the defect's middle | move to x = 1, in Å | moments at x = 0 and 1, in μB | Bader charges likewise", "nearest_atoms": ["Ga1 | 0.00 0.00 -1.14 | 0.00 0.00 0.04 | 0.00 0.00 | 1.32 1.32", "S1 | 0.00 0.00 1.14 | 0.00 0.06 0.03 | 0.00 0.02 | -1.52 -1.50", "C1 | 0.00 1.91 -1.49 | 0.00 0.00 0.00 | 0.00 0.00 | -2.62 -2.62", "C2 | 1.66 -0.95 -1.49 | 0.00 0.00 0.00 | 0.00 0.00 | -2.62 -2.62", "C3 | -1.66 -0.95 -1.49 | 0.00 0.00 0.00 | 0.00 0.00 | -2.62 -2.62", "Si1 | 0.00 2.04 1.82 | 0.00 0.17 0.06 | 0.00 0.18 | 2.85 2.60", "Si2 | 1.77 -1.02 1.82 | -0.02 0.01 -0.01 | 0.00 0.01 | 2.85 2.85", "Si3 | -1.77 -1.02 1.82 | 0.02 0.01 -0.01 | 0.00 0.01 | 2.85 2.85", "C4 | 0.00 1.80 3.65 | 0.00 -0.02 0.03 | 0.00 0.03 | -2.86 -2.92", "Si4 | -1.55 0.90 4.25 | 0.01 -0.01 0.00 | 0.00 0.02 | 2.86 2.86", "Si5 | 1.56 0.90 4.25 | -0.01 -0.01 0.00 | 0.00 0.02 | 2.86 2.86", "Si6 | 0.00 3.59 4.27 | 0.00 -0.01 -0.04 | 0.00 0.07 | 2.86 2.83", "Si7 | -1.55 4.47 1.72 | 0.03 -0.02 0.01 | 0.00 0.06 | 2.87 2.84", "Si8 | 1.55 4.48 1.72 | -0.02 -0.02 0.01 | 0.00 0.06 | 2.87 2.85", "C5 | -0.01 3.56 6.15 | 0.00 0.00 -0.01 | 0.00 0.01 | -2.86 -2.86", "C6 | -3.08 5.33 1.09 | 0.01 0.00 0.00 | 0.00 0.01 | -2.86 -2.86", "C7 | 3.08 5.34 1.09 | -0.01 0.00 0.00 | 0.00 0.01 | -2.86 -2.86"]}, "curves_in_HSE06": {"columns": "x | Q in u½Å | the cell's energy in eV above its own minimum, of Ga_Si–S_C(+1) | of Ga_Si–S_C(0). Brackets mark a point that the curve leaves out, as one charge's electrons are changing their state there or before it, and a dash one that wasn't obtained.", "points": ["-2.26 | -2.70 | 2.613 | (2.739)", "-1.68 | -2.01 | 1.410 | (1.558)", "-1.12 | -1.34 | 0.609 | (0.767)", "-0.55 | -0.66 | 0.145 | (0.297)", "0.00 | 0.00 | 0.000 | (0.100)", "0.25 | 0.30 | 0.029 | (0.064)", "0.50 | 0.60 | 0.114 | 0.035", "0.75 | 0.90 | 0.254 | 0.011", "1.00 | 1.19 | 0.449 | 0.000", "1.94 | 2.32 | 1.643 | 0.266", "2.37 | 2.83 | 2.421 | 0.622", "2.96 | 3.54 | 3.743 | 1.418", "3.56 | 4.25 | 5.375 | 2.618"]}, "host_crystal": {"primitive_cell_Å": ["3.0779 0.0000 0.0000", "-1.5390 2.6655 0.0000", "0.0000 0.0000 10.0772"], "supercell_matrix": [[0, 4, 0], [2, -1, -1], [-5, -2, 0]], "nearest_image_Å": 12.3, "means_over_directions_in_r²SCAN": {"optical_permittivity": 6.64, "static_permittivity": 10.0, "mean_longitudinal_optical_phonon_meV": 121}, "masses_of_one_band_and_valley_in_HSE06": {"electron": {"density_of_states": 0.35, "harmonic_mean": 0.34}, "hole": {"density_of_states": 1.6, "harmonic_mean": 0.68}}}, "notes_on_the_results": {"notes_with_values_in_HSE06_unless_they_name_another_method": ["This Ga_Si–S_C(+1) lies 0.02 eV above the lowest that was found at that charge, which lies on the hexagonal site of Si and the quasi-cubic site of C. The level between the two charges' lowest states, which needs a change of site, is at 2.98 eV from the valence band's edge."]}, "run_times": ["HSE06 relaxation and search for lower electronic states in our DFT code, 3 runs (160 atoms): 19 to 25 s each on one H100.", "HSE06 in our DFT code: both charges' relaxations, the points of both curves, and the searches for lower electronic states (160 atoms): 165 s on one H100.", "HSE06 relaxation of the perfect supercell, and band edges in the primitive cell, in our DFT code (160 atoms): 12 s on one H200.", "HSE06 electron–phonon couplings with the band edges in our DFT code (160 atoms): 79 s on one H100.", "DD-r²SCAN in our DFT code: both charges' relaxations, the points of both curves, and the searches for lower electronic states (160 atoms): 242 s on one H100.", "DD-r²SCAN relaxation of the perfect supercell, and band edges in the primitive cell, in our DFT code (160 atoms): 15 s on one H100.", "HISS in our DFT code: both charges' relaxations, the points of both curves, and the searches for lower electronic states (160 atoms): 205 s on one H100.", "HISS relaxation of the perfect supercell, and band edges in the primitive cell, in our DFT code (160 atoms): 33 s on one H200.", "r²SCAN in our DFT code: both charges' relaxations, the points of both curves, and the searches for lower electronic states (160 atoms): 880 s on 32 vCPUs (Intel Xeon 6975P-C).", "r²SCAN relaxation of the perfect supercell, and band edges in the primitive cell, in our DFT code (160 atoms): 17 s on 32 vCPUs (AMD EPYC)."]}